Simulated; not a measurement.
{"formula": "Ba3O2(AsO4)", "space_group": "Cmc2_1", "property": "refractive index and optical absorption", "method": {"name": "r²SCAN by independent particles, moved to HSE06's gap, without excitons, local fields, phonons or spin–orbit coupling", "program": "dft", "known_error": "We have no test on magnets, and in our tests on 54 other crystals with direct gaps over 1.2 eV, it missed the refractive index measured below the gap by 3% on average."}, "notes": ["The onsets share the error of HSE06's gap. We have no test on such magnets, and in our tests on 44 magnetic insulators of 3d metals HSE06 missed the measured gap by 0.7 eV on average.", "Coordinates of k are in the reciprocal axes of the conventional cell.", "The remaining notes are on the crystal's structure and ground state.", "Where the moments lie on non-metals, the gap in r²SCAN can be far narrower than a hybrid functional's.", "r²SCAN can choose the wrong magnetic order, or give one to a crystal that really has none."], "caution": "Some of these results are doubtful; see the notes after them.", "values": {"refractive_index_at_long_wavelengths": 2.05, "electronic_permittivity": 4.36, "refractive_index_at_589_nm": 1.46, "refractive_index_at_589_nm_by_polarisation": {"along a": 1.8, "along b": 1.78, "along c": 0.78}, "birefringence_at_long_wavelengths": 0.857, "birefringence_at_589_nm": 1.012, "abbe_number": null, "onset_of_direct_absorption_at_1_per_μm_eV": 1.23, "onset_above_band_gap_eV": 0.08, "onset_of_direct_absorption_at_10_per_μm_eV": 1.27, "direct_absorption_at_589_nm_per_μm": 7.2, "efficiency_of_an_ideal_solar_cell_0.5_μm_thick_by_direct_absorption_percent": 29.7}, "structure": {"cell": {"a": 10.492, "b": 13.189, "c": 5.725}, "sites": [["Ba", "4a", 0, 0.1066, 0], ["Ba", "8b", 0.1949, 0.3903, 0.0291], ["As", "4a", 0, 0.3055, 0.5676], ["O", "4a", 0, 0.2949, 0.2725], ["O", "4a", 0, 0.4283, 0.6595], ["O", "8b", 0.131, 0.248, 0.6826], ["O", "8b", 0.161, 0.0073, 0.2672]], "relaxed_in": "r²SCAN", "starting_structure": "a calculated one from the Alexandria database"}, "ground_state": {"method": "r²SCAN", "program": "dft", "energy_above_hull_meV_per_atom": 103, "magnetic_order": "ferromagnetic", "kind_of_order_is_decided_in_this_method": false}, "notes_on_the_results": {"notes": ["Every transition is moved up by 0.55 eV, which makes the least direct gap 1.17 eV, as in HSE06. That is also its band gap, to within 0.02 eV.", "The transition across r²SCAN's least direct gap, at the zone-boundary point k = (0, 0, 0.5), is forbidden or nearly so: its Kane energy 2|p|²/m is under 0.01 eV. The first transition at that point whose mean Kane energy is 1 eV or more lies 0.11 eV higher.", "Some polarisation reaches 1 per μm at 1.22 eV, and each has done so by 2.59 eV. But they don't all reach it at once until 3.27 eV. By axis, it is first reached at 1.63 eV along a, 2.56 eV along b and 1.22 eV along c.", "Up to 8 eV, the mean ε₂, smoothed by 0.1 eV, has peaks of 6.5 at 1.3 eV, 0.21 at 3.6 eV and 3.5 at 7.6 eV.", "Light of 589 nm lies above the direct gap, so the index there is the real part of a complex one, which we haven't tested and which can change fast with the wavelength. The mean index rises by 0.0775 from 656 to 486 nm, for an Abbe number of 5.9, which doesn't count, since the crystal absorbs at or near those wavelengths.", "The mean indices, the absorption, its onsets and the efficiency are from n and k averaged over the three principal polarisations, whose permittivities are the eigenvalues of the complex tensor. The electronic permittivity is the mean of those eigenvalues in the static limit, and so needn't be the mean index squared. At 589 nm the three polarisations have indices of 0.79, 1.78 and 1.80, and coefficients 4πk/λ of 20, 0.49 and 1.4 per μm. Where the polarisations differ much, a real film or powder can be far from their mean, depending on its grains' size and orientation. Strong transitions at lower photon energies push at least one polarisation's ε₁ near or below zero there. Local fields and those transitions' lifetimes would move and weaken that resonance, so the values at this wavelength are only rough.", "Sunlight (AM1.5G) offers 42.3 mA/cm² above the band gap of 1.15 eV, of which a film 500 nm thick on a mirror, with no reflection at its front, absorbs 37.8. With only the radiative loss of a perfect absorber with that gap, a film's efficiency would be 29.7%.", "In a magnet one shift for all transitions is crude, and those within an ion's own shell, which colour many such crystals, are missing. Its magnetic order, with its orbitals, has less symmetry than the given structure, and so adds to any difference between polarisations. Domains, or warmth, would average that part out. Local fields, which are strong in a molecule or a molecular ion, would lower the index most along its bonds, and can halve the birefringence.", "The order of its orbitals, or a slight distortion, splits polarisations that the given structure makes alike, so the spread of the onsets is unsure, and the birefringence may owe something to that order.", "The remaining notes are on the crystal's structure and ground state.", "The magnetic order is undecided, since the lowest states are too close to rank with confidence.", "A distortion to a lower symmetry strains the crystal by up to 0.4% and shifts atoms by up to 0.10 Å, which is averaged out in the structure that is given."]}, "run_times": {"this_property": ["HSE06 single point with band energies (20 atoms, 18 k-points, bands at 6 k-points, spin-polarised): 71 s on 16 vCPUs (AMD EPYC).", "r²SCAN single point with independent-particle optics (20 atoms, 112 k-points, 189 bands, k·p interpolation between the k-points, spin-polarised): 2.8 min on 16 vCPUs (AMD EPYC).", "r²SCAN single point with independent-particle optics (20 atoms, 112 k-points, 1 k-point for the optics, 58 empty bands, spin-polarised): 3.2 min on 16 vCPUs (AMD EPYC).", "Together these used 1.9 vCPU-hours."]}}